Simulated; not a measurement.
{"material": "amorphous Ti₄₅Hf₃₁W₁₅Ta₉ oxide", "nominal_atomic_percent": {"Hf": 9.7, "O": 68.7, "Ta": 2.82, "Ti": 14.08, "W": 4.69}, "how_its_cells_were_made": "The learned potential PET-MAD-S 1.6 cooled 6 melts of about 99 atoms (starting temperature 3500 to 4400 K) at 76 to 96 K/ps, with its pressure corrected to DFT's, to 45% of their starting temperature, and then to 300 K in a few ps. VASP, in r²SCAN+rVV10 without spin, then relaxed each glass's atoms and volume at 0 K. Springs kept the hot anions from pairing. So fast a quench leaves more disorder than a real glass has, and the composition may really crystallise or unmix.", "cell": "Number 5 of 6. One cell's values scatter about the glass's.", "atoms_in_the_cell": {"Hf": 10, "O": 68, "Ta": 2, "Ti": 14, "W": 5}, "structure": {"method": "A learned potential's quench, last relaxed in r²SCAN+rVV10 by our DFT code.", "cubic_cell_side_angstrom": 10.713, "positions_angstrom": {"Hf": [[1.67, 0.49, 3.27], [4.67, 5.43, 2.32], [7.97, 9.87, 7.65], [4.55, 4.42, 5.41], [9.89, 1.97, 4.82], [4.75, 8.84, 2.32], [4.49, 1.64, 2.78], [1.43, 3.64, 2.12], [7.56, 0.52, 2.97], [6.37, 7.1, 5.39]], "O": [[8.59, 9.61, 3.59], [0.55, 7.97, 9.29], [1.17, 4.6, 8.01], [5.96, 10.43, 1.63], [9.76, 7.31, 3.48], [3.79, 10.6, 6.79], [2.54, 6.46, 9.65], [10.26, 0.36, 9.6], [3.61, 7.26, 2.82], [2.71, 5.12, 2.15], [3.51, 10.37, 2.78], [3.66, 5.47, 7.25], [8.93, 2.08, 2.85], [5.41, 5.87, 4.12], [1.35, 8.47, 3.86], [1.19, 3.68, 0.18], [1.87, 7.25, 7.09], [0.12, 0.07, 4.64], [7.18, 10.01, 9.45], [4.34, 4.85, 0.15], [4.6, 2.04, 0.71], [3.72, 8.59, 0.54], [0.16, 10.18, 2.24], [5.6, 0.63, 4.45], [6.98, 8.83, 6.29], [2.55, 1.94, 2.11], [6.45, 4.45, 9.48], [0.65, 1.98, 6.35], [6.39, 4.59, 1.38], [0.55, 5.19, 3.2], [9.38, 0.49, 7.11], [7.47, 2.81, 7.32], [4.36, 3.56, 3.49], [6.08, 5.51, 6.59], [1.38, 7.35, 1.31], [10.05, 8.6, 5.85], [8.69, 4.82, 2.79], [9.42, 8.46, 0.45], [5.7, 7.07, 1.38], [9.28, 3.86, 5.29], [2.03, 1.45, 8.3], [8.13, 6.19, 5.25], [2.86, 1.23, 4.74], [0.61, 2.34, 3.49], [7.98, 1.21, 4.95], [4.53, 0.13, 9.54], [6.48, 2.2, 2.42], [10.28, 5.73, 10.09], [4.66, 2.51, 6.27], [8.64, 3.45, 0.14], [0.13, 5.9, 5.68], [2.53, 3.71, 5.8], [9.17, 8.28, 8.16], [2.77, 5.92, 4.82], [9.95, 2.7, 8.6], [1.42, 9.87, 0.06], [7.69, 6.77, 10.11], [6.61, 2.03, 9.88], [6.58, 3.6, 5.06], [8.54, 4.96, 8.0], [5.13, 6.94, 9.15], [4.05, 3.01, 8.81], [6.34, 0.32, 6.96], [4.61, 7.99, 6.64], [3.06, 8.74, 8.78], [1.05, 10.05, 7.61], [5.55, 8.72, 4.23], [8.44, 0.32, 1.07]], "Ta": [[7.91, 3.46, 1.84], [10.01, 10.19, 0.57]], "Ti": [[5.36, 9.96, 5.78], [6.1, 0.34, 10.44], [0.42, 8.41, 7.49], [8.13, 3.53, 9.0], [6.52, 1.97, 5.91], [9.41, 7.27, 9.76], [1.96, 6.65, 3.35], [3.11, 10.56, 8.44], [1.65, 5.41, 6.39], [9.7, 5.54, 4.19], [2.79, 2.01, 6.33], [1.2, 5.06, 9.71], [6.14, 6.12, 10.55], [7.78, 4.58, 6.32]], "W": [[2.09, 8.19, 10.65], [10.24, 8.95, 4.12], [5.04, 3.3, 10.16], [3.76, 7.11, 7.99], [0.1, 1.26, 8.02]]}}, "density": {"method": "The volume that VASP's r²SCAN+rVV10 gave after the learned potential's quench.", "known_error": "It was 4% from the measured density (root mean square) in 45 oxide glasses and dense films.", "g_per_cm3": 6.52}, "thermal_conductivity": {"method": "Calculated by the harmonic theory of Allen and Feldman, in r²SCAN+rVV10 without spin, by our plane-wave PAW DFT code. That relaxed the cell's atoms again at its volume, to 0.003 eV/Å, and found its force constants by perturbation theory, at 500 eV and Γ. They were interpolated to 4×4×4 wavevectors, with the long-ranged forces of the Born charges. A mode's diffusivity sums its couplings to the others by the heat flux, and we gave that sum's delta function a Gaussian's standard deviation of 1.2 meV, which is four spacings of the lower half of the modes. The modes have Bose–Einstein statistics, and the structure is frozen at every temperature. Anharmonicity, the long free paths of sound waves, any electrons' heat and a film's interfaces are left out.", "known_error": "It usually reads low, and it failed its check on films. For about 55 bulk oxide glasses at room temperature, it gave a median 0.8 of the measured value, and 0.65 to 1.1 for eight in ten. About a quarter of those were measured as diffusivities, which we multiplied by our own heat capacities. For 19 oxide and nitride films the median was 0.8 too, but that range was 0.5 to 1.6, and it predicted the changes between one laboratory's films no better than assuming none. In–Zn and In–Ga–Zn oxides read 0.45 to 0.75, and no oxide of Hf or Zr could be checked. Other temperatures are nearly unchecked, and the cold values can be much lower still, as Si₃N₄'s was at 100 K.", "cautions": ["Some of these results are doubtful; see the notes after them."], "at_300_k_w_per_m_k": 0.892, "along_x_y_and_z_at_300_k_w_per_m_k": [0.918, 0.86, 0.896], "by_temperature_w_per_m_k": {"100 K": 0.421, "150 K": 0.595, "200 K": 0.725, "250 K": 0.821, "300 K": 0.892, "400 K": 0.984, "500 K": 1.04, "600 K": 1.07}, "notes_on_the_results": {"cautions": ["In this cell, some interpolated modes away from Γ are imaginary, and are left out."]}}, "dielectric_response": {"method": "Perturbation theory in r²SCAN+rVV10 by our DFT code, on a shifted 2×2×2 mesh, with the ions' part from the harmonic modes at Γ. One soft mode can dominate that part in a cell.", "known_error": "These weren't themselves checked against measurements. In 356 oxide cells both constants were a median 2% above those of a method in VASP, whose static constant erred by about 25% against measured oxides. That one was 1.6 to 1.8 times too high for five of nine films with much La or Zr, and only 0.4 to 0.6 of the four highest measured constants, those of Nb₂O₅, SrTa₂O₆, LaLuO₃ and a bismuth borate.", "electronic_dielectric_constant": 4.84, "static_dielectric_constant": 26.3, "mean_born_charges_e": {"Hf": 5.45, "O": -2.53, "Ta": 6.02, "Ti": 5.28, "W": 6.35}}, "run_times": ["r²SCAN+rVV10 relaxation, perturbation theory with a field and Allen–Feldman sums in our DFT code (99 atoms): 635 s on 16 vCPUs (AMD EPYC)."]}